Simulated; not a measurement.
{"formula": "CsNpF6", "space_group": "R-3", "property": "relaxed structure and formation energy", "method": {"name": "r²SCAN+U (U = 1 eV on Np)", "program": "dft", "known_error": "On 18 oxides and halides of Np and Pu in our tests, each left out of the fit of its elements' energies, it missed measured formation enthalpies by 0.04 eV per atom on average, but, partly against estimated enthalpies, it put some halides 0.05 to 0.27 too low."}, "notes": ["A learned potential took the relaxation's first steps, and DFT finished it. No distortion of lower symmetry was looked for, except any that an order of spins or orbitals brings, so the crystal may be unstable against one.", "The values with spin–orbit coupling rest on a further run, with no atom moved and the spins started along c. All the others leave it out.", "The hull is built from a list of measured and predicted phases of these elements, in the same method. Most of those were relaxed by a learned potential and then loosely by DFT, which in a few left the potential's cell as it was.", "The energies of the metals with a U, and of O₂, F₂ and Cl₂, each have a shift that is fitted to measured formation enthalpies.", "In our tests on halides, partly against estimated enthalpies, the method favoured trivalent Np too much, by up to 0.25 eV per atom, which bears on the energy above the hull.", "The formation energy is relative to bcc Cs, Np's fitted energy and F₂'s fitted energy.", "Our list of phases has no other structure of this formula, so none was compared.", "The moments on neptunium are the spins alone, without the orbital moment, which opposes the spin and is usually as large or larger. The real moments on neptunium, and their order, may be quite different, or they may vanish.", "Neptunium has no stable isotope, so this crystal is radioactive.", "The formation energy isn't corrected for spin–orbit coupling.", "In our tests on NpO₂ and PuO₂, the gap in r²SCAN+U was 0.9 to 1.4 eV too narrow (against the measured gaps in McCleskey et al., J. Appl. Phys. 113, 013515, 2013).", "With spin–orbit coupling a gap in r²SCAN+U is usually too narrow, so it needn't be nearer the real one than the gap without.", "r²SCAN+U can choose the wrong magnetic order, or give one to a crystal that really has none."], "caution": "Some of these results are doubtful; see the notes after them.", "values": {"formation_energy_eV_per_atom": -3.491, "energy_above_hull_meV_per_atom": 0, "band_gap_eV": 2.06, "gap_is_direct": true, "least_direct_gap_eV": 2.06, "density_g_per_cm3": 5.23, "volume_Å3_per_atom": 19.22, "magnetic_order": "ferromagnetic", "kind_of_order_is_decided_in_this_method": false, "net_moment_μB_per_formula_unit": 2.0, "band_gap_with_spin_orbit_eV": 1.85, "dimensions_of_bonding": 3, "is_polar": false, "nearest_neighbours_Å": {"Np–F": 2.07, "Cs–F": 3.1}, "neighbours": {"Cs": "12 F (6 at 3.10 and 6 at 3.36 Å) [CsF₁₂ cuboctahedron]", "Np": "6 F at 2.07 Å [NpF₆ octahedron]", "F": "1 Np at 2.07 Å and 2 Cs at 3.10 and 3.36 Å"}, "lowest_mixture_of_other_formulas": [{"formula": "Cs2NpF7", "space_group": "C2/c", "share_of_atoms": 0.568, "formation_energy_eV_per_atom": -3.413, "structure_is_by_analogy": true}, {"formula": "NpF6", "space_group": "Pnma", "share_of_atoms": 0.239, "formation_energy_eV_per_atom": -3.188, "structure_is_from": "the Materials Project"}, {"formula": "CsNp3F13", "space_group": "Pmc2_1", "share_of_atoms": 0.193, "formation_energy_eV_per_atom": -3.895, "structure_is_by_analogy": true}], "energy_above_that_mixture_meV_per_atom": -38}, "structure": {"cell": {"a": 8.015, "c": 8.291}, "sites": [["Cs", "3a", 0, 0, 0], ["Np", "3b", 0, 0, 0.5], ["F", "18f", 0.0464, 0.227, 0.6487]], "relaxed_in": "r²SCAN+U (U = 1 eV on Np)", "before_relaxation": {"source": "a calculated one, made by putting other elements into a structure from the Materials Project or the Crystallography Open Database and relaxing it with the learned potential PET-OMat", "space_group": "R-3", "cell": {"a": 8.263, "c": 8.519}, "sites": [["Cs", "3a", 0, 0, 0], ["Np", "3b", 0, 0, 0.5], ["F", "18f", 0.0564, 0.224, 0.6458]]}}, "notes_on_the_results": {"notes": ["The lowest orders that were compared lie within 1 meV per magnetic atom of each other, so in this method the crystal would order only below about 10 K, if at all, unless other pairs of spins couple more strongly.", "The magnetic order is undecided, since the lowest states are too close to rank with confidence.", "An order of the f orbitals strains the crystal by up to 2.8% and shifts atoms by up to 0.04 Å, which is averaged out in the structure that is given.", "Occupations of the f shells' natural orbitals, out of 1 for each spin, with U = 1 eV on Np: Np, majority 1.00, 0.99, 0.25, 0.24, 0.17, 0.09, 0.08 and minority 0.16 × 2, 0.15, 0.08, 0.07, 0.05, 0.00. These 5f orbitals are found without spin–orbit coupling, which would mix them, so the real states are combinations of them.", "The electrons with a U may settle in several states, and this is the lowest that a search found in this cell. The orbitals with a U have less symmetry than the starting structure, and the atoms were free to follow. An order of f orbitals can distort a crystal far more here than it really does.", "The band gap is direct, at the zone-boundary point k = (0.5, 0, 0.5). Both edges of the gap belong to the majority spin. The valence bands are as high at the zone-boundary point k = (0.5, 0.5, 0), to within 0.01 eV. Here k is in the reciprocal axes of the conventional cell."]}, "run_times": {"relaxation_and_ground_state": ["The learned potential PET-OMat, first guess at the structure, which DFT may not use (8 atoms): 9 s on 4 vCPUs (Intel Xeon).", "r²SCAN+U single point, 22 runs: from 9 s (8 atoms, 40 k-points, light settings) to 55 s (8 atoms, 54 k-points, spin-polarised) on 4 vCPUs, summing to 9.8 min.", "r²SCAN+U single point, 5 runs (spin-polarised): from 18 s (32 atoms, 12 k-points, light settings) to 2.2 min (32 atoms, 72 k-points) on 16 vCPUs, summing to 3.8 min.", "r²SCAN+U search for the lowest filling of the orbitals, 3 runs (8 atoms, spin-polarised, light settings): from 10 s (16 k-points) to 95 s (3×3×3 k-mesh) on 4 vCPUs (AMD EPYC), summing to 2.1 min.", "r²SCAN+U relaxation (8 atoms, 54 k-points, spin-polarised, 12 steps): 3.3 min on 4 vCPUs (AMD EPYC).", "r²SCAN+U relaxation, 4 runs (8 atoms, spin-polarised): from 82 s (280 k-points, 3 steps) to 2.8 min (60 k-points, 15 steps) on 16 vCPUs, summing to 8.5 min.", "r²SCAN+U single point with band energies, 2 runs (8 atoms, 288 k-points, spin-polarised): 24 s (bands at 14 k-points) and 25 s (bands at 214 k-points) on 16 vCPUs (AMD EPYC).", "r²SCAN+U single point with band energies (8 atoms, 40 k-points, bands at 18 k-points, spin-polarised): 18 s on 4 vCPUs (AMD EPYC).", "r²SCAN+U+SOC single point with band energies, 2 runs (8 atoms, 40 k-points): 75 s (bands at 18 k-points) and 2.0 min (with a search for the band edges over many further k-points) on 16 vCPUs.", "Together these used 5.4 vCPU-hours."]}}